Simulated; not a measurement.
{"formula": "SrPdF6", "space_group": "R-3", "property": "electric field gradients and quadrupole couplings", "method": {"name": "r²SCAN", "program": "dft", "known_error": "In our tests on 74 crystals, 83 quadrupole couplings of various elements lay typically 10% from the measured ones, and within 25% four times in five, though small ones can be far off."}, "notes": ["The gradients are for atoms at rest. Vzz is the tensor's principal value of largest size. A coupling is the size of eQVzz/h, for the isotope's tabulated quadrupole moment Q (Stone, IAEA, INDC(NDS)-0833, 2021).", "The remaining notes are on the crystal's structure and ground state.", "In our tests on compounds of Rh, Ir, Pd, Pt or Au with oxygen or a halogen, the gap in r²SCAN was typically 30 to 50% narrower than HSE06's, which may itself be too wide."], "values": {"sites": {"Sr": {"Vzz_1e21_V_per_m2": 0.24, "asymmetry": 0.0, "Vzz_axis": "along c", "isotope": "87Sr", "quadrupole_coupling_size_MHz": 1.78, "highest_NQR_line_MHz": 0.296}, "Pd": {"Vzz_1e21_V_per_m2": null}, "F": {"Vzz_1e21_V_per_m2": 21.3, "asymmetry": 0.21}}}, "structure": {"cell": {"a": 7.133, "c": 6.892}, "sites": [["Sr", "3a", 0, 0, 0], ["Pd", "3b", 0, 0, 0.5], ["F", "18f", 0.068, 0.2345, 0.6745]], "relaxed_in": "r²SCAN", "starting_structure": "a guess, made by putting other elements into another crystal's structure, and relaxing or resizing it with learned potentials"}, "ground_state": {"method": "r²SCAN", "program": "dft", "energy_above_hull_meV_per_atom": 0, "magnetic_order": "none"}, "notes_on_the_results": {"notes": ["In 10²¹ V/m², Vzz comes out as +2.11 (asymmetry 0.00) at Pd. That isn't given as a value, since it's what is left of large parts that cancel, on which our codes have disagreed."]}, "run_times": {"this_property": ["r²SCAN single point with electric field gradients (8 atoms, 432 k-points): 8 s on 4 vCPUs (AMD EPYC)."]}}